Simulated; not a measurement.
{"formula": "TmTiGe", "space_group": "P4/nmm", "property": "magnetic moments under pressure", "method": {"name": "r²SCAN, from cells of slightly less and more volume with the shape and atoms relaxed, at 0 K", "program": "our DFT code", "known_error": "In our tests of r²SCAN on three strongly magnetic metals, the net moment's fall with pressure was within 12% of the measured one in two of them, but three times too small in YFe₂, and in 29 crystals whose d ln m/d ln V was 1 or more, another meta-GGA found no magnetic order in half, and typically differed by a factor of two in the rest; none of those tests used our PAW files with 4f in the core."}, "notes": ["The remaining notes are on the crystal's structure and ground state.", "Tm is calculated as trivalent, with its 4f electrons held in the core, so their moment and levels are left out. Its PAW file is pslibrary's, regenerated with an added f projector that was set by agreement with VASP.", "r²SCAN can give a metal moments that are too large, or that the real one lacks, and can choose the wrong order."], "caution": "The crystal's structure or ground state is in some doubt; see the notes after the results.", "values": {"log_moment_slope_with_log_volume": 0.37, "hydrostatic_bulk_modulus_GPa": 98.3}, "structure": {"origin_choice": 2, "cell": {"a": 4.004, "c": 7.586}, "sites": [["Tm", "2c", 0.25, 0.25, 0.3469], ["Ti", "2a", 0.75, 0.25, 0], ["Ge", "2c", 0.25, 0.25, 0.7515]], "relaxed_in": "r²SCAN", "starting_structure": "a calculated one from the Materials Project"}, "ground_state": {"method": "r²SCAN", "program": "our DFT code", "energy_above_hull_meV_per_atom": 0, "magnetic_order_without_4f_moments": "ferromagnetic"}, "notes_on_the_results": {"notes": ["With 2% less and more volume (steps of 0.02 in ln V), and the shape and atoms relaxed, in the same magnetic order, the pressure changes by +2.05 and −1.88 GPa, which is a bulk modulus of 98.3 GPa. Each 1% of volume changes a by 0.33% and c by 0.34%.", "The integral of the spin density's size, which is 0.44 μB per atom, changes by −0.70% when squeezed and by +0.78% when stretched, so d ln m/d ln V is 0.37. The net moment changes by −0.004 and +0.005 μB per formula unit.", "The remaining notes are on the crystal's structure and ground state.", "Learned potentials relaxed some other structures of this formula and put them higher, and DFT didn't calculate them, so one may still be lower."]}, "run_times": {"this_property": ["Our DFT code, r²SCAN relaxation in a fixed cell, 5 runs (6 atoms, 720 k-points, spin-polarised): from 22 s (2 steps) to 31 s (4 steps) on 16 vCPUs (AMD EPYC), summing to 2.2 min."]}}